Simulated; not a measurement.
{"material": "YS on InAs(110)", "family": "metallic compounds on III–V and II–VI semiconductors", "design": {"semiconductor": "InAs", "face": "(110)", "contact": "YS"}, "name": "YS on InAs(110)", "semiconductor": "InAs", "semiconductor_face": "(110)", "contact": "YS", "contact_structure": "relaxed from COD 1539528", "contact_space_group": "Fm-3m", "spin": "none, so any magnetic order is left out", "terminating_element": null, "segregated_element": null, "method": "Periodic cells of alternating semiconductor and contact, each with two interfaces and its own orientation of the contact, which takes the strain. The learned potential PET-MAD chose each cell's endings and arrangement. Our DFT code then relaxed all but the semiconductor's middle in r²SCAN (PAW, 480 eV). A barrier joins r²SCAN's Fermi level to the bulk's HSE06 band edges through the electrostatic potential in that middle, with spin–orbit coupling in the valence edge. It and the interface energy are means of the cell's two interfaces. The interface energy is against the bulk semiconductor and the strained contact, whose strain energy is the learned potential's, at the chemical potentials given, which are in the middle of any range that is left free, and against the pure element for any added atoms. That with no reservoir has each cell at the potentials that favour it least, of those that the two crystals allow. A relaxation has settled once its forces are under 0.12 eV/Å and the next step promises under 0.03 eV, or once they are under 0.35 eV/Å and two steps have gained under 0.03 eV.", "check_against_measurements": {"summary": "This method failed its comparison with measurements on such contacts. Against 47 published barriers of cleanly laid contacts on III–V crystals, nearly all pure metals and two on an antimony-covered face, it was 0.30 eV off (root mean square), and 0.19 eV too low on average. The difference between two contacts on one crystal was 0.22 eV off, which is worse than the 0.17 eV of predicting none, though the difference between two semiconductors under one metal did beat that. These compounds, the ordered alloys and interface energies are unchecked. So these values are this method's, and aren't known to be a real contact's.", "properties": {}}, "notes": ["arsenic's chemical potential is against its layers as r²SCAN relaxed them, which lie much further apart than in grey arsenic", "every interface is clean and at 0 K; the search lets the outer 3 to 4 Å of each crystal mix, which for a reactive metal can take up most or all of the contact, as that may be only 11 Å thick", "the search is short and can miss the lowest arrangement, and the barriers have no image lowering or band bending", "the k-mesh is shifted to leave out the zone's centre, so states at a band's very edge aren't sampled; a negative barrier means that the Fermi level lies in the band, and its size is rough", "VASP supplied the band edges' small steps from the k-mesh to the true extrema, and the spin–orbit shift"], "caution": "Some of these results are doubtful; see the notes after them.", "electron_barrier_eV": -0.32, "hole_barrier_eV": 0.57, "hse06_band_gap_eV": 0.25, "interface_energy_J_per_m2": 0.36, "interface_energy_with_no_reservoir_J_per_m2": 0.65, "values_are": "means over the cells", "cells_without_a_result": 0, "barrier_standard_error_eV": 0.1, "barrier_standard_error_is": "from the 0.14 eV by which such a contact's cells usually scatter", "chemical_potentials_against_the_elements_eV": {"In": -0.39, "As": -0.39, "Y": -2.28, "S": -2.28}, "cells": [{"contact_face": "(110)", "contact_strains_percent": [-4.3, -4.3], "area_angstrom2": 79.1, "formula": "As43In40S28Y29", "electron_barrier_eV": -0.28, "hole_barrier_eV": 0.53, "interface_energy_J_per_m2": 0.39, "rough_electron_barriers_at_the_semiconductors_upper_and_lower_faces_from_the_field_in_its_middle_eV": [-0.19, -0.37], "k_mesh": [4, 4, 1], "largest_force_eV_per_angstrom": 0.067, "relaxation_settled": true, "thickest_mixed_layer_angstrom": 0.5, "contact_atoms": 57, "contact_atoms_over_3.6_angstrom_from_the_semiconductors": 44, "structure_from_the_learned_potential": {"lattice_angstrom": [[4.319, 6.108, 0.0], [-8.638, 6.108, 0.0], [-4.627, 2.136, 46.029]], "species": ["Y", "Y", "S", "S", "Y", "S", "Y", "S", "S", "S", "Y", "S", "Y", "S", "Y", "As", "As", "Y", "In", "As", "Y", "In", "In", "As", "In", "As", "In", "As", "In", "As", "In", "In", "As", "In", "As", "As", "As", "In", "In", "As", "In", "In", "As", "In", "As", "In", "As", "In", "As", "In", "As", "In", "As", "In", "As", "In", "As", "In", "As", "In", "As", "In", "As", "In", "As", "In", "As", "In", "As", "In", "As", "In", "As", "In", "As", "In", "As", "In", "As", "In", "In", "As", "As", "As", "As", "In", "In", "In", "As", "In", "As", "As", "In", "In", "As", "In", "As", "As", "As", "As", "Y", "Y", "Y", "Y", "S", "S", "S", "S", "Y", "Y", "Y", "Y", "S", "S", "S", "S", "Y", "Y", "Y", "Y", "S", "S", "S", "S", "Y", "Y", "Y", "Y", "S", "S", "S", "S", "Y", "Y", "Y", "Y", "S", "S", "S", "S"], "cartesian_positions_angstrom": [[-2.469, 3.418, -19.072], [-0.294, 6.496, -19.075], [1.868, 4.915, -19.015], [-0.262, 1.921, -19.01], [-6.752, 6.449, -18.964], [-4.59, 4.965, -18.929], [-4.572, 9.513, -18.901], [-2.475, 7.957, -18.925], [0.724, 8.048, -17.147], [-1.365, 4.956, -17.142], [2.921, 6.481, -17.012], [-3.484, 11.063, -16.968], [0.798, 3.454, -16.874], [-5.689, 7.926, -16.846], [-3.512, 6.366, -16.743], [-0.474, 1.928, -14.946], [1.644, 5.222, -14.862], [-6.875, 6.322, -14.707], [-2.345, 8.668, -14.604], [-4.522, 4.712, -14.446], [1.031, 8.153, -14.404], [-4.936, 9.955, -13.752], [-0.491, 4.18, -13.543], [-6.304, 7.904, -12.216], [-4.268, 6.124, -12.035], [-2.104, 7.712, -11.998], [-0.034, 0.06, -11.961], [2.07, 7.645, -11.814], [-0.075, 6.15, -11.432], [-4.34, 4.648, -9.812], [-2.167, 9.207, -9.772], [-6.384, 9.144, -9.768], [-4.286, 10.77, -9.747], [-2.255, 3.042, -9.662], [-0.003, 4.428, -9.521], [-2.16, 7.664, -7.608], [-6.46, 7.632, -7.597], [-4.306, 6.106, -7.573], [-4.314, 12.225, -7.539], [2.145, 7.619, -7.533], [-0.017, 6.133, -7.486], [-2.16, 9.162, -5.399], [-4.319, 4.581, -5.399], [-6.478, 9.162, -5.399], [-4.319, 10.689, -5.399], [-2.16, 3.054, -5.399], [0.0, 4.581, -5.399], [-4.319, 6.108, -3.239], [-2.16, 7.635, -3.239], [-8.638, 6.108, -3.239], [-6.478, 7.635, -3.239], [0.0, 6.108, -3.239], [-2.16, 1.527, -3.239], [-2.16, 9.162, -1.08], [-4.319, 4.581, -1.08], [-6.478, 9.162, -1.08], [-4.319, 10.689, -1.08], [-2.16, 3.054, -1.08], [0.0, 4.581, -1.08], [-4.319, 6.108, 1.08], [-2.16, 7.635, 1.08], [-8.638, 6.108, 1.08], [-6.478, 7.635, 1.08], [0.0, 6.108, 1.08], [-2.16, 1.527, 1.08], [-2.16, 9.162, 3.239], [-4.319, 4.581, 3.239], [-6.478, 9.162, 3.239], [-4.319, 10.689, 3.239], [-2.16, 3.054, 3.239], [0.0, 4.581, 3.239], [-4.319, 6.108, 5.399], [-2.16, 7.635, 5.399], [-8.638, 6.108, 5.399], [-6.478, 7.635, 5.399], [0.0, 6.108, 5.399], [-2.16, 1.527, 5.399], [-2.181, 9.206, 7.502], [0.0, 4.544, 7.52], [-2.163, 3.048, 7.54], [-6.463, 9.151, 7.571], [-4.325, 4.586, 7.577], [-4.321, 10.719, 7.606], [-2.177, 7.627, 9.611], [2.145, 7.525, 9.62], [-0.06, 6.073, 9.646], [-4.367, 6.176, 9.689], [-4.274, 12.175, 9.834], [-6.502, 7.716, 9.816], [-2.232, 9.073, 11.769], [-4.32, 4.491, 11.803], [-0.126, 4.702, 11.856], [-1.923, 2.728, 11.85], [2.154, 3.33, 11.86], [-4.189, 10.786, 12.146], [-2.416, 5.554, 13.572], [2.37, 7.208, 13.93], [-5.099, 5.398, 14.04], [-1.752, 8.014, 14.158], [1.54, 2.778, 14.345], [-7.945, 6.228, 14.655], [0.364, 5.308, 14.744], [-4.51, 8.175, 14.922], [-3.579, 3.02, 15.111], [-4.013, 10.268, 16.687], [-1.67, 4.086, 16.816], [-5.886, 6.935, 16.867], [0.501, 7.09, 16.932], [-4.977, 8.656, 18.664], [-7.059, 5.493, 18.665], [-0.66, 5.578, 18.731], [-2.67, 2.505, 18.748], [-4.885, 3.993, 19.042], [-2.798, 7.129, 19.047], [1.513, 4.047, 19.078], [-0.55, 0.956, 19.079], [0.479, 2.502, 21.047], [-3.844, 5.559, 20.994], [2.637, 5.554, 21.02], [-1.678, 8.611, 21.005], [-3.846, 10.133, 20.828], [0.489, 7.093, 20.891], [-6.004, 7.084, 20.814], [-1.677, 4.038, 20.907], [-7.076, 5.554, 22.937], [-2.756, 2.504, 23.034], [-4.921, 8.608, 22.939], [-0.599, 5.558, 23.022], [-2.756, 7.088, 22.98], [1.568, 4.045, 23.022], [-4.915, 4.03, 22.981], [-0.61, 0.961, 23.021], [-1.674, 8.611, 24.967], [2.633, 5.554, 25.051], [-3.833, 5.556, 24.945], [0.475, 2.501, 24.997], [-1.667, 4.044, 25.07], [-5.998, 7.085, 24.956], [0.476, 7.07, 25.072], [-3.842, 10.144, 24.948]]}, "structure_relaxed_in_r2scan": {"lattice_angstrom": [[4.319, 6.108, 0.0], [-8.638, 6.108, 0.0], [-4.654, 2.142, 46.085]], "species": ["Y", "Y", "S", "S", "Y", "S", "Y", "S", "S", "S", "Y", "S", "Y", "S", "Y", "As", "As", "Y", "In", "As", "Y", "In", "In", "As", "In", "As", "In", "As", "In", "As", "In", "In", "As", "In", "As", "As", "As", "In", "In", "As", "In", "In", "As", "In", "As", "In", "As", "In", "As", "In", "As", "In", "As", "In", "As", "In", "As", "In", "As", "In", "As", "In", "As", "In", "As", "In", "As", "In", "As", "In", "As", "In", "As", "In", "As", "In", "As", "In", "As", "In", "In", "As", "As", "As", "As", "In", "In", "In", "As", "In", "As", "As", "In", "In", "As", "In", "As", "As", "As", "As", "Y", "Y", "Y", "Y", "S", "S", "S", "S", "Y", "Y", "Y", "Y", "S", "S", "S", "S", "Y", "Y", "Y", "Y", "S", "S", "S", "S", "Y", "Y", "Y", "Y", "S", "S", "S", "S", "Y", "Y", "Y", "Y", "S", "S", "S", "S"], "cartesian_positions_angstrom": [[-2.439, 3.422, -19.074], [-0.274, 6.484, -19.063], [1.889, 4.914, -19.057], [-0.231, 1.926, -19.063], [-6.731, 6.445, -19.002], [-4.558, 4.972, -19.01], [-4.547, 9.518, -18.927], [-2.46, 7.935, -18.988], [0.751, 8.047, -17.193], [-1.338, 4.944, -17.125], [2.954, 6.498, -17.06], [-3.456, 11.071, -17.033], [0.827, 3.443, -16.954], [-5.663, 7.925, -16.867], [-3.496, 6.349, -16.84], [-0.514, 1.938, -14.961], [1.773, 5.179, -14.939], [-6.846, 6.362, -14.762], [-2.32, 8.653, -14.635], [-4.52, 4.699, -14.471], [0.972, 8.078, -14.424], [-4.816, 9.938, -13.804], [-0.042, 3.97, -13.415], [-6.334, 7.96, -12.232], [-4.296, 6.097, -12.089], [-2.121, 7.659, -12.014], [-0.071, 0.08, -12.055], [2.011, 7.633, -11.831], [-0.103, 6.054, -11.468], [-4.381, 4.644, -9.828], [-2.209, 9.179, -9.809], [-6.4, 9.172, -9.77], [-4.303, 10.798, -9.779], [-2.286, 3.033, -9.686], [-0.039, 4.422, -9.464], [-2.182, 7.672, -7.605], [-6.472, 7.641, -7.594], [-4.324, 6.098, -7.591], [-4.323, 12.215, -7.56], [2.134, 7.624, -7.533], [-0.033, 6.143, -7.482], [-2.16, 9.162, -5.399], [-4.319, 4.581, -5.399], [-6.478, 9.162, -5.399], [-4.319, 10.689, -5.399], [-2.16, 3.054, -5.399], [0.0, 4.581, -5.399], [-4.319, 6.108, -3.239], [-2.16, 7.635, -3.239], [-8.638, 6.108, -3.239], [-6.478, 7.635, -3.239], [0.0, 6.108, -3.239], [-2.16, 1.527, -3.239], [-2.16, 9.162, -1.08], [-4.319, 4.581, -1.08], [-6.478, 9.162, -1.08], [-4.319, 10.689, -1.08], [-2.16, 3.054, -1.08], [0.0, 4.581, -1.08], [-4.319, 6.108, 1.08], [-2.16, 7.635, 1.08], [-8.638, 6.108, 1.08], [-6.478, 7.635, 1.08], [0.0, 6.108, 1.08], [-2.16, 1.527, 1.08], [-2.16, 9.162, 3.239], [-4.319, 4.581, 3.239], [-6.478, 9.162, 3.239], [-4.319, 10.689, 3.239], [-2.16, 3.054, 3.239], [0.0, 4.581, 3.239], [-4.319, 6.108, 5.399], [-2.16, 7.635, 5.399], [-8.638, 6.108, 5.399], [-6.478, 7.635, 5.399], [0.0, 6.108, 5.399], [-2.16, 1.527, 5.399], [-2.19, 9.215, 7.509], [0.016, 4.554, 7.516], [-2.142, 3.045, 7.556], [-6.463, 9.135, 7.592], [-4.316, 4.577, 7.568], [-4.335, 10.73, 7.612], [-2.185, 7.603, 9.574], [2.164, 7.584, 9.667], [-0.025, 6.112, 9.628], [-4.353, 6.137, 9.713], [-4.294, 12.17, 9.871], [-6.491, 7.678, 9.819], [-2.182, 9.028, 11.751], [-4.323, 4.469, 11.812], [-0.078, 4.76, 11.824], [-1.927, 2.853, 11.901], [2.133, 3.334, 11.829], [-4.166, 10.721, 12.152], [-2.489, 5.604, 13.914], [2.397, 7.199, 13.879], [-5.121, 5.426, 13.987], [-1.781, 8.072, 14.18], [1.435, 2.777, 14.313], [-7.955, 6.235, 14.624], [0.382, 5.335, 14.67], [-4.57, 8.292, 14.782], [-3.564, 2.976, 15.068], [-4.033, 10.282, 16.671], [-1.67, 4.047, 16.848], [-5.897, 6.983, 16.818], [0.507, 7.08, 16.915], [-4.968, 8.65, 18.626], [-7.051, 5.52, 18.608], [-0.659, 5.559, 18.696], [-2.682, 2.494, 18.722], [-4.902, 3.989, 19.018], [-2.785, 7.131, 19.025], [1.532, 4.055, 19.058], [-0.567, 0.937, 19.059], [0.485, 2.496, 20.968], [-3.845, 5.561, 20.926], [2.643, 5.55, 20.985], [-1.679, 8.615, 20.955], [-3.838, 10.135, 20.828], [0.483, 7.084, 20.904], [-6.0, 7.08, 20.783], [-1.676, 4.033, 20.884], [-7.054, 5.59, 22.918], [-2.739, 2.524, 23.006], [-4.947, 8.574, 22.915], [-0.612, 5.529, 23.0], [-2.756, 7.087, 22.969], [1.564, 4.032, 23.012], [-4.912, 4.033, 22.974], [-0.605, 0.964, 23.018], [-1.663, 8.607, 25.045], [2.624, 5.552, 25.114], [-3.831, 5.565, 24.954], [0.482, 2.502, 24.995], [-1.668, 4.042, 25.085], [-5.995, 7.085, 24.991], [0.477, 7.067, 25.048], [-3.84, 10.135, 24.949]]}}, {"contact_face": "(111)", "contact_strains_percent": [6.3, -6.2], "area_angstrom2": 105.5, "formula": "As53In51S32Y33", "electron_barrier_eV": -0.35, "hole_barrier_eV": 0.6, "interface_energy_J_per_m2": 0.33, "rough_electron_barriers_at_the_semiconductors_upper_and_lower_faces_from_the_field_in_its_middle_eV": [-0.41, -0.3], "k_mesh": [4, 2, 1], "largest_force_eV_per_angstrom": 0.08, "relaxation_settled": true, "thickest_mixed_layer_angstrom": 0.0, "contact_atoms": 65, "contact_atoms_over_3.6_angstrom_from_the_semiconductors": 51, "structure_from_the_learned_potential": {"lattice_angstrom": [[4.319, 6.108, 0.0], [-12.957, 6.108, 0.0], [2.208, 0.088, 42.497]], "species": ["Y", "Y", "Y", "Y", "Y", "Y", "Y", "Y", "S", "S", "S", "S", "S", "S", "S", "S", "Y", "Y", "Y", "Y", "Y", "As", "In", "As", "As", "In", "As", "In", "As", "In", "As", "In", "As", "In", "In", "As", "As", "In", "As", "In", "As", "As", "In", "In", "In", "As", "As", "In", "In", "As", "In", "As", "In", "As", "In", "As", "In", "As", "In", "As", "In", "As", "In", "As", "In", "As", "In", "As", "In", "As", "In", "As", "In", "As", "In", "As", "In", "As", "In", "As", "In", "As", "In", "As", "In", "As", "In", "As", "In", "As", "In", "As", "In", "As", "In", "As", "In", "As", "In", "As", "In", "As", "As", "In", "In", "In", "As", "As", "As", "In", "In", "In", "As", "As", "As", "In", "In", "As", "In", "As", "As", "As", "As", "In", "In", "Y", "Y", "Y", "Y", "S", "S", "S", "S", "S", "S", "S", "S", "Y", "Y", "Y", "Y", "Y", "Y", "Y", "Y", "S", "S", "S", "S", "S", "S", "S", "S", "Y", "Y", "Y", "Y", "Y", "Y", "Y", "Y", "S", "S", "S", "S", "S", "S", "S", "S"], "cartesian_positions_angstrom": [[-0.737, 4.565, -19.552], [-4.535, 5.424, -19.514], [-9.881, 9.91, -19.468], [-6.102, 9.18, -19.461], [-8.295, 6.13, -19.477], [-2.946, 1.605, -19.439], [-12.111, 6.919, -19.398], [-2.321, 8.469, -19.454], [1.325, 5.321, -18.061], [-2.414, 6.166, -18.085], [-4.032, 9.977, -17.935], [-9.976, 7.635, -17.84], [-7.818, 10.679, -17.825], [-4.604, 3.254, -17.821], [-6.268, 6.968, -17.8], [-0.956, 2.333, -17.682], [-6.418, 4.737, -16.224], [-2.207, 4.394, -16.092], [-8.071, 8.501, -15.885], [2.323, 6.423, -15.899], [-10.901, 5.979, -15.77], [-0.448, 6.523, -15.26], [-4.993, 9.224, -14.84], [-8.404, 5.887, -14.583], [-8.792, 10.952, -14.324], [1.961, 2.896, -14.343], [-4.444, 4.54, -14.133], [-2.04, 8.433, -14.114], [-0.2, 4.529, -13.861], [-2.636, 2.513, -13.829], [-6.307, 7.984, -12.201], [-8.498, 6.498, -11.931], [-10.851, 7.75, -11.932], [-8.586, 12.146, -11.881], [-4.474, 6.099, -11.893], [-2.202, 7.466, -11.709], [-2.226, 1.305, -11.602], [-0.093, 5.928, -11.57], [-8.591, 4.74, -9.875], [-6.359, 9.196, -9.848], [-8.599, 10.618, -9.743], [-4.37, 4.575, -9.732], [-6.536, 3.096, -9.711], [-10.779, 9.108, -9.664], [-2.254, 3.014, -9.586], [-0.035, 4.41, -9.496], [-6.447, 7.702, -7.626], [-8.575, 6.114, -7.584], [-8.622, 12.178, -7.582], [-2.199, 7.656, -7.566], [-4.347, 6.113, -7.557], [-10.77, 7.583, -7.529], [-0.052, 6.128, -7.501], [-2.174, 1.457, -7.49], [-6.478, 9.162, -5.399], [-8.638, 4.581, -5.399], [-6.478, 3.054, -5.399], [-4.319, 4.581, -5.399], [-10.797, 9.162, -5.399], [-8.638, 10.689, -5.399], [-2.16, 3.054, -5.399], [0.0, 4.581, -5.399], [-8.638, 6.108, -3.239], [-6.478, 7.635, -3.239], [-4.319, 6.108, -3.239], [-2.16, 7.635, -3.239], [-12.957, 6.108, -3.239], [-10.797, 7.635, -3.239], [0.0, 6.108, -3.239], [-2.16, 1.527, -3.239], [-6.478, 9.162, -1.08], [-8.638, 4.581, -1.08], [-6.478, 3.054, -1.08], [-4.319, 4.581, -1.08], [2.16, 3.054, -1.08], [-8.638, 10.689, -1.08], [-2.16, 3.054, -1.08], [0.0, 4.581, -1.08], [-8.638, 6.108, 1.08], [-6.478, 7.635, 1.08], [-4.319, 6.108, 1.08], [-2.16, 7.635, 1.08], [-12.957, 6.108, 1.08], [-10.797, 7.635, 1.08], [0.0, 6.108, 1.08], [-2.16, 1.527, 1.08], [-6.478, 9.162, 3.239], [-8.638, 4.581, 3.239], [-6.478, 3.054, 3.239], [-4.319, 4.581, 3.239], [-10.797, 9.162, 3.239], [-8.638, 10.689, 3.239], [-2.16, 3.054, 3.239], [0.0, 4.581, 3.239], [-8.638, 6.108, 5.399], [-6.478, 7.635, 5.399], [-4.319, 6.108, 5.399], [-2.16, 7.635, 5.399], [-12.957, 6.108, 5.399], [-10.797, 7.635, 5.399], [0.0, 6.108, 5.399], [-2.16, 1.527, 5.399], [-4.328, 4.499, 7.496], [-6.478, 9.213, 7.494], [-2.245, 9.212, 7.498], [-2.155, 3.01, 7.524], [0.021, 4.5, 7.544], [-8.69, 4.676, 7.591], [-8.625, 10.737, 7.611], [-10.744, 9.116, 7.706], [-4.412, 6.114, 9.536], [-0.192, 6.12, 9.588], [-2.279, 7.677, 9.612], [-2.162, 1.292, 9.614], [-6.463, 7.721, 9.642], [-8.632, 6.238, 9.735], [-12.725, 6.097, 9.812], [-10.758, 7.885, 10.291], [-2.308, 3.262, 11.206], [-4.567, 4.507, 11.751], [-8.491, 4.65, 11.883], [-0.361, 4.834, 11.92], [-8.298, 10.73, 11.981], [-6.256, 8.865, 12.083], [-2.291, 8.615, 12.141], [2.124, 3.913, 12.845], [-10.565, 6.203, 12.942], [-6.49, 5.977, 13.411], [-2.581, 5.653, 13.498], [1.112, 2.176, 14.746], [-8.274, 7.547, 14.964], [-2.845, 3.297, 15.076], [-4.466, 6.913, 15.11], [2.917, 5.34, 15.095], [-6.192, 10.758, 15.169], [-6.695, 3.98, 15.235], [-0.725, 6.308, 15.262], [-9.946, 9.148, 16.566], [1.376, 7.075, 16.59], [-0.728, 3.924, 16.563], [-6.24, 8.457, 16.589], [-12.206, 6.186, 16.574], [-8.431, 5.441, 16.71], [-4.574, 4.674, 16.717], [-2.46, 7.801, 16.716], [-4.233, 9.263, 18.276], [-6.332, 6.232, 18.266], [-10.16, 6.969, 18.252], [-0.892, 1.652, 18.201], [-4.697, 2.397, 18.276], [-7.957, 10.002, 18.209], [1.287, 4.681, 18.2], [-2.485, 5.438, 18.255], [-8.059, 7.731, 19.854], [-5.927, 10.809, 19.866], [3.319, 5.45, 19.835], [-0.437, 6.198, 19.841], [-4.25, 6.976, 19.856], [1.134, 2.414, 19.849], [-2.619, 3.154, 19.826], [-6.464, 3.959, 19.852], [-8.188, 5.475, 21.482], [-5.968, 8.504, 21.442], [-9.743, 9.25, 21.451], [-0.605, 3.934, 21.427], [-4.364, 4.698, 21.408], [-11.935, 6.247, 21.479], [1.599, 6.988, 21.432], [-2.171, 7.778, 21.432]]}, "structure_relaxed_in_r2scan": {"lattice_angstrom": [[4.319, 6.108, 0.0], [-12.957, 6.108, 0.0], [2.217, 0.064, 42.494]], "species": ["Y", "Y", "Y", "Y", "Y", "Y", "Y", "Y", "S", "S", "S", "S", "S", "S", "S", "S", "Y", "Y", "Y", "Y", "Y", "As", "In", "As", "As", "In", "As", "In", "As", "In", "As", "In", "As", "In", "In", "As", "As", "In", "As", "In", "As", "As", "In", "In", "In", "As", "As", "In", "In", "As", "In", "As", "In", "As", "In", "As", "In", "As", "In", "As", "In", "As", "In", "As", "In", "As", "In", "As", "In", "As", "In", "As", "In", "As", "In", "As", "In", "As", "In", "As", "In", "As", "In", "As", "In", "As", "In", "As", "In", "As", "In", "As", "In", "As", "In", "As", "In", "As", "In", "As", "In", "As", "As", "In", "In", "In", "As", "As", "As", "In", "In", "In", "As", "As", "As", "In", "In", "As", "In", "As", "As", "As", "As", "In", "In", "Y", "Y", "Y", "Y", "S", "S", "S", "S", "S", "S", "S", "S", "Y", "Y", "Y", "Y", "Y", "Y", "Y", "Y", "S", "S", "S", "S", "S", "S", "S", "S", "Y", "Y", "Y", "Y", "Y", "Y", "Y", "Y", "S", "S", "S", "S", "S", "S", "S", "S"], "cartesian_positions_angstrom": [[-0.742, 4.607, -19.554], [-4.526, 5.445, -19.491], [-9.889, 9.915, -19.472], [-6.092, 9.166, -19.472], [-8.291, 6.131, -19.474], [-2.948, 1.62, -19.464], [-12.128, 6.936, -19.399], [-2.315, 8.467, -19.461], [1.344, 5.327, -18.07], [-2.422, 6.2, -18.062], [-4.029, 9.975, -17.922], [-9.972, 7.638, -17.843], [-7.802, 10.675, -17.838], [-4.59, 3.24, -17.814], [-6.27, 6.981, -17.796], [-0.935, 2.341, -17.713], [-6.369, 4.748, -16.262], [-2.21, 4.396, -16.123], [-8.048, 8.496, -15.962], [2.299, 6.468, -15.92], [-10.914, 6.008, -15.787], [-0.456, 6.515, -15.246], [-4.935, 9.212, -14.903], [-8.405, 5.866, -14.612], [-8.816, 10.959, -14.355], [1.989, 2.904, -14.34], [-4.429, 4.553, -14.133], [-2.036, 8.462, -14.099], [-0.206, 4.518, -13.858], [-2.594, 2.55, -13.834], [-6.348, 7.958, -12.163], [-8.531, 6.481, -11.965], [-10.876, 7.74, -11.917], [-8.615, 12.134, -11.915], [-4.491, 6.101, -11.908], [-2.22, 7.475, -11.696], [-2.245, 1.312, -11.607], [-0.107, 5.918, -11.605], [-8.613, 4.733, -9.867], [-6.374, 9.176, -9.837], [-8.612, 10.622, -9.74], [-4.371, 4.576, -9.731], [-6.546, 3.098, -9.711], [-10.789, 9.104, -9.672], [-2.256, 3.009, -9.599], [-0.044, 4.421, -9.501], [-6.454, 7.697, -7.609], [-8.586, 6.109, -7.593], [-8.626, 12.178, -7.593], [-2.202, 7.657, -7.561], [-4.349, 6.107, -7.566], [-10.776, 7.59, -7.522], [-0.054, 6.127, -7.511], [-2.176, 1.464, -7.488], [-6.478, 9.162, -5.399], [-8.638, 4.581, -5.399], [-6.478, 3.054, -5.399], [-4.319, 4.581, -5.399], [-10.797, 9.162, -5.399], [-8.638, 10.689, -5.399], [-2.16, 3.054, -5.399], [0.0, 4.581, -5.399], [-8.638, 6.108, -3.239], [-6.478, 7.635, -3.239], [-4.319, 6.108, -3.239], [-2.16, 7.635, -3.239], [-12.957, 6.108, -3.239], [-10.797, 7.635, -3.239], [0.0, 6.108, -3.239], [-2.16, 1.527, -3.239], [-6.478, 9.162, -1.08], [-8.638, 4.581, -1.08], [-6.478, 3.054, -1.08], [-4.319, 4.581, -1.08], [2.16, 3.054, -1.08], [-8.638, 10.689, -1.08], [-2.16, 3.054, -1.08], [0.0, 4.581, -1.08], [-8.638, 6.108, 1.08], [-6.478, 7.635, 1.08], [-4.319, 6.108, 1.08], [-2.16, 7.635, 1.08], [-12.957, 6.108, 1.08], [-10.797, 7.635, 1.08], [0.0, 6.108, 1.08], [-2.16, 1.527, 1.08], [-6.478, 9.162, 3.239], [-8.638, 4.581, 3.239], [-6.478, 3.054, 3.239], [-4.319, 4.581, 3.239], [-10.797, 9.162, 3.239], [-8.638, 10.689, 3.239], [-2.16, 3.054, 3.239], [0.0, 4.581, 3.239], [-8.638, 6.108, 5.399], [-6.478, 7.635, 5.399], [-4.319, 6.108, 5.399], [-2.16, 7.635, 5.399], [-12.957, 6.108, 5.399], [-10.797, 7.635, 5.399], [0.0, 6.108, 5.399], [-2.16, 1.527, 5.399], [-4.336, 4.51, 7.493], [-6.48, 9.201, 7.512], [-2.249, 9.21, 7.507], [-2.162, 3.015, 7.541], [0.02, 4.506, 7.533], [-8.691, 4.676, 7.587], [-8.623, 10.74, 7.604], [-10.742, 9.108, 7.726], [-4.418, 6.106, 9.57], [-0.208, 6.127, 9.582], [-2.292, 7.685, 9.6], [-2.159, 1.296, 9.616], [-6.474, 7.722, 9.646], [-8.637, 6.22, 9.77], [-12.72, 6.086, 9.834], [-10.755, 7.884, 10.252], [-2.3, 3.248, 11.249], [-4.577, 4.507, 11.765], [-8.505, 4.649, 11.91], [-0.362, 4.859, 11.907], [-8.313, 10.72, 11.995], [-6.26, 8.877, 12.114], [-2.292, 8.623, 12.17], [2.098, 3.926, 12.873], [-10.587, 6.22, 12.981], [-6.505, 6.015, 13.456], [-2.588, 5.67, 13.513], [1.099, 2.181, 14.762], [-8.292, 7.556, 14.977], [-2.842, 3.297, 15.065], [-4.463, 6.925, 15.106], [2.926, 5.36, 15.111], [-6.2, 10.757, 15.177], [-6.686, 3.977, 15.223], [-0.714, 6.298, 15.252], [-9.934, 9.161, 16.565], [1.371, 7.084, 16.576], [-0.714, 3.91, 16.535], [-6.226, 8.461, 16.595], [-12.216, 6.185, 16.594], [-8.429, 5.426, 16.708], [-4.581, 4.678, 16.699], [-2.461, 7.81, 16.712], [-4.215, 9.271, 18.265], [-6.332, 6.223, 18.258], [-10.154, 6.973, 18.249], [-0.895, 1.667, 18.185], [-4.692, 2.414, 18.257], [-7.96, 10.004, 18.223], [1.275, 4.69, 18.204], [-2.491, 5.441, 18.241], [-8.05, 7.725, 19.871], [-5.899, 10.763, 19.856], [3.307, 5.467, 19.847], [-0.466, 6.236, 19.864], [-4.261, 7.011, 19.873], [1.135, 2.394, 19.861], [-2.603, 3.131, 19.816], [-6.443, 3.921, 19.858], [-8.181, 5.459, 21.483], [-5.97, 8.474, 21.465], [-9.743, 9.238, 21.446], [-0.595, 3.932, 21.422], [-4.337, 4.686, 21.417], [-11.92, 6.218, 21.465], [1.6, 6.979, 21.429], [-2.159, 7.75, 21.441]]}}], "notes_on_the_results": {"notes": ["at electron barriers under 0.11 eV the Fermi level is inside r²SCAN's own conduction band, whose electrons may hold the barrier up", "the search could add or remove atoms at the chemical potentials given, as if from a reservoir, and the interface energy includes what that gained; had the two crystals been their only source, with pure elements left over, the same cells would give 0.65 J/m², or less if those elements reacted in turn"]}, "run_times": ["structure search with the learned potential PET-MAD, 2 runs (140 to 169 atoms): 910 to 954 s each on 16 vCPUs (AMD EPYC).", "r²SCAN relaxation in our DFT code (140 atoms): 299 s on 16 vCPUs (AMD EPYC).", "r²SCAN single point in our DFT code (140 atoms): 694 s on 60 vCPUs (Intel Xeon).", "r²SCAN relaxation in our DFT code (169 atoms): 167 s on 60 vCPUs (AMD EPYC).", "r²SCAN single point in our DFT code (169 atoms): 85 s on 60 vCPUs (Intel Xeon)."]}